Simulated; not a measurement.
{"series": "The resistivity of foreign atoms on the Al site of Al2Y", "what_changes": "the foreign element", "about": "These values are gathered from the members' own records, and the series may have further members that aren't given here. A pair of members is compared in the methods that have both. The methods disagree on it if two put it in opposite orders, each by more than any stated margin, and it's otherwise too close to tell if one is within that margin. Signs are counted likewise. A percentage is null where the mean size is within the margin. Agreement between methods doesn't show that they're right.", "quantities": [{"quantity": "the added resistivity in the dilute limit, in µΩ·cm per at.%, as a mean over directions", "methods_and_checks": ["The cold residual resistivity of a lone relaxed defect, by plane-wave PAW DFT, with no spin–orbit coupling. This method passed its lab check on elemental metals. The main method differed from the measured residual resistivities of 67 solutes and vacancies, in 12 elemental metals, by 30% on average, where our limit for passing is 35%. The 6 vacancies were off by a factor of 1.6 on average (5 too high), and the 12 solutes in cobalt by a factor of 1.6 on average (11 too low). The worst was a magnetic solute, too low by a factor of 4.9 in r²SCAN, but within a quarter in three other functionals. The main method differed from 6 less certain values, among them Ru's only two, by a factor of 2.3 on average. We found no measurement for Rh, Ir or a compound."], "members": [{"member": "N bound to a vacancy on the Al site", "r²SCAN": 54.7, "PBEsol": 53.9, "RPBE": 54.9, "LAK": 56.3}, {"member": "O bound to a vacancy on the Al site", "r²SCAN": 46.5, "PBEsol": 46.9, "RPBE": 46.2, "LAK": 47.2}, {"member": "Cl bound to a vacancy on the Al site", "r²SCAN": 39.6, "PBEsol": 38.8, "RPBE": 38.5, "LAK": 40.4}], "agreement": {"margin": 0.1, "all methods": {"on_each_member's_sign": {"agree": 3, "disagree": 0}, "on_each_pair's_order": {"agree": 3, "disagree": 0}}, "PBEsol against r²SCAN": {"on_each_member's_sign": {"agree": 3, "disagree": 0}, "on_each_pair's_order": {"agree": 3, "disagree": 0}, "mean_difference": -0.4, "mean_absolute_difference_as_percent_of_the_mean_size": 1.4, "mean_absolute_difference_in_changes_between_members_as_percent_of_their_mean_size": 7.9}, "RPBE against r²SCAN": {"on_each_member's_sign": {"agree": 3, "disagree": 0}, "on_each_pair's_order": {"agree": 3, "disagree": 0}, "mean_difference": -0.4, "mean_absolute_difference_as_percent_of_the_mean_size": 1.1, "mean_absolute_difference_in_changes_between_members_as_percent_of_their_mean_size": 8.6}, "LAK against r²SCAN": {"on_each_member's_sign": {"agree": 3, "disagree": 0}, "on_each_pair's_order": {"agree": 3, "disagree": 0}, "mean_difference": 1.03, "mean_absolute_difference_as_percent_of_the_mean_size": 2.2, "mean_absolute_difference_in_changes_between_members_as_percent_of_their_mean_size": 6.0}}}]}